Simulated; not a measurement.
{"material": "amorphous SiO₂/largely crystalline HfO₂ with an oxide layer of 50% Ta and 50% Zr, at 10.9×10¹⁴ cations/cm²", "family": "thinner and thicker dipole layers between amorphous silica and largely crystalline hafnia", "design": {"dopant": "Ta", "codopant": "Zr", "share": 50, "cations": 12}, "added_cations_1e14_per_cm2": {"Ta": 5.44, "Zr": 5.44}, "method": "Learned potentials made this structure. NEP89 quenched the two films, and PET-MAD relaxed them, and then, with every mass set to 25 u, melted the middle of the stack at 5000 K, held it at 3200 K for 4.5 ps, cooled it to 1400 K in 9 ps and then to 100 K, and relaxed it. r²SCAN at 500 eV (PAW, Γ point, dipole correction) then relaxed it for up to 12 steps, towards 0.12 eV/Å. Atoms tagged 0 stayed where the potentials put them, and those tagged 2 moved as one body. The undoped stacks' and crystalline oxides' values were calculated beforehand in the DFT code, with the same PAW files. A threshold shift is the vacuum step of a blank, which is the same stack with a layer of HfO₂, less this stack's. The blank's layer has as many cations as this one. What HSE06 adds to the blank is taken from a blank with eight. No cell was tested for whether bonds still join the silica to the hafnia.", "check_against_measurements": "At this dose the method failed its check. With La, Al and Y, mean shifts from the blank were 0.37 V off, where predicting no shift gives 0.29, though the three came out in the measured order. From the stack with no layer, which wasn't the check's zero, they were 0.20 V off. The measured values were interpolated or scaled from other doses, and the other elements and quantities are unchecked at this one. Measured with Ta alone, in other stacks: about +0.1 V from a cap of unknown dose (Sato et al., VLSI Symposium 2008). No measured shift was compared for Zr.", "limits": "There is no silicon channel, gate metal or fixed charge, and the layer was put at the interface by hand. The potentials have no explicit long-range electrostatics. PET-MAD's energies favour large dipoles more than r²SCAN's do, so it probably exaggerates differences between layers. The slab's free faces can set its gap. The melt's height is fixed by an assumed volume for each oxide, which the added thickness mostly repeats.", "note": "This is one small glass. Its step scatters from glass to glass by 0.6 to 1.2 V, depending on the layer, so only the mean of many is a prediction. A state's shares are as the DFT code divides it among the atoms, and another division would give other shares.", "zero_of_the_shifts": "The blank only adds HfO₂ to HfO₂, which should shift nothing, yet its vacuum step lies 0.41 ± 0.05 V from that of the stack with no layer, for an unknown cause. So the zero of these shifts is unsure by about that much, and those from the blank were mostly more negative than the measured ones. This layer's mean shift is negative from the blank and positive from the stack with no layer, so the calculation doesn't show which way it moves a threshold.", "threshold_shift_of_all_cells_V": {"mean": -0.177, "standard_error": 0.065, "cells": 128, "mean_from_the_stack_with_no_layer": 0.232}, "r2SCAN": {"vacuum_step_hafnia_less_silica_eV": -1.973, "slab_gap_eV": 3.745, "highest_filled_state_shares": {"Si": 0.0, "O": 0.94, "Hf": 0.05, "Ta": 0.0, "Zr": 0.0}, "lowest_empty_state_shares": {"Si": 0.0, "O": 0.34, "Hf": 0.05, "Ta": 0.44, "Zr": 0.17}, "threshold_shift_V": -0.589, "largest_force_left_eV_per_angstrom": 0.071, "dopants": {"Ta": {"effective_coordination_number": 5.02, "oxygen_bond_angstrom": 1.937, "share_of_its_oxygens_on_Si": 0.29, "share_of_its_oxygens_on_Hf": 0.46}, "Zr": {"effective_coordination_number": 5.0, "oxygen_bond_angstrom": 2.059, "share_of_its_oxygens_on_Si": 0.2, "share_of_its_oxygens_on_Hf": 0.7}}, "Si_O_Si_bridges": 41, "oxygens_on_one_Si": 14, "O_O_bonds": 0}, "structure_from_the_learned_potentials": {"cell_angstrom": [10.5, 10.5, 31.0], "elements": "Si O O O O O Si Si Si O O Si O O O O Si O Si O O Si Si O O O Si O O Si O O Si Si O Si O Si O O Si Si Si O O O O O Si O O O O O O O O O Si O O O Si O Si O Si O O O Si O Hf Hf Hf O O O O O O O O O O O O Hf Hf Hf O O Hf Hf Hf O Hf Hf O Hf Hf O O O O O Hf O O O Hf Hf O Hf O O O Hf O Hf O O O O O O O O Hf O O O O O O Hf Hf Hf O Hf O O O O Ta O Ta O Zr O O O O O O O O O O Ta Zr Zr O Zr O Ta O O O O O Zr O O Ta Ta Zr O O O O O O", "tags": "111000101110100101011000000101000111100011001001010100101011011010010101222211222112211111121122212121211122111121112212211112222212212122211122111111111111111111111111111111111111111", "positions_angstrom": [[9.912, 6.61, 10.836], [9.115, 5.423, 9.943], [4.666, 10.25, 10.036], [1.648, 9.165, 5.679], [3.771, 7.743, 5.301], [7.476, 1.032, 5.942], [9.448, 4.108, 13.141], [8.667, 5.42, 8.355], [6.822, 5.323, 11.767], [1.607, 5.428, 15.558], [6.606, 1.463, 10.296], [5.131, 8.196, 6.088], [0.636, 9.774, 12.528], [7.151, 5.95, 8.236], [3.136, 3.356, 7.245], [7.08, 6.825, 11.171], [9.757, 3.975, 6.333], [8.057, 4.592, 12.501], [4.71, 3.02, 7.217], [6.273, 4.218, 10.678], [1.758, 4.113, 9.562], [0.182, 9.459, 6.295], [2.316, 7.725, 5.998], [6.136, 0.165, 7.964], [9.752, 8.157, 5.958], [8.655, 4.036, 7.522], [6.038, 0.501, 6.405], [2.232, 9.885, 10.556], [9.465, 2.635, 5.528], [1.301, 4.656, 11.031], [4.958, 1.707, 6.279], [1.26, 6.576, 5.578], [10.224, 6.617, 6.143], [3.667, 9.192, 10.684], [2.517, 4.345, 12.058], [5.619, 2.773, 10.297], [9.803, 6.873, 12.454], [5.891, 5.716, 7.247], [1.317, 1.88, 8.546], [0.708, 3.971, 7.05], [6.176, 0.055, 9.568], [5.075, 5.025, 14.274], [0.189, 0.71, 8.705], [9.818, 6.382, 7.714], [8.116, 8.959, 12.497], [0.458, 9.828, 7.871], [9.933, 0.17, 5.579], [4.417, 2.476, 11.376], [9.016, 1.282, 6.296], [0.031, 4.077, 11.914], [6.062, 6.858, 6.072], [10.433, 0.494, 10.276], [9.345, 1.273, 7.916], [4.539, 5.926, 8.138], [3.673, 7.739, 9.963], [2.402, 7.455, 7.608], [9.263, 7.992, 10.262], [9.585, 5.311, 5.405], [1.128, 0.26, 11.353], [1.7, 1.657, 11.926], [4.741, 8.423, 7.659], [4.097, 8.937, 12.237], [7.834, 8.291, 11.042], [5.104, 2.772, 8.761], [4.087, 9.729, 13.623], [5.697, 9.625, 5.582], [1.774, 3.389, 8.115], [0.987, 6.219, 10.686], [5.662, 4.224, 6.647], [5.727, 5.589, 12.921], [3.788, 7.325, 8.415], [7.067, 9.317, 10.071], [4.398, 4.42, 25.259], [7.898, 9.673, 25.277], [6.148, 1.756, 24.162], [7.898, 0.641, 23.885], [2.594, 7.247, 22.126], [3.127, 4.257, 17.76], [6.149, 8.378, 25.646], [4.399, 3.167, 23.674], [7.901, 8.422, 23.692], [4.128, 6.22, 14.83], [5.911, 1.762, 22.094], [6.146, 5.568, 25.692], [6.144, 0.322, 25.698], [4.61, 9.296, 17.059], [0.877, 7.218, 20.09], [10.006, 5.98, 19.538], [4.293, 0.69, 21.153], [4.356, 3.824, 21.634], [3.961, 7.765, 19.556], [4.398, 0.64, 23.877], [7.773, 8.953, 21.369], [0.98, 3.101, 21.463], [4.397, 9.674, 25.274], [0.897, 0.641, 23.878], [0.898, 4.422, 25.264], [4.341, 8.039, 21.54], [4.4, 8.42, 23.69], [1.523, 3.734, 16.626], [7.896, 4.42, 25.262], [8.714, 6.759, 21.072], [2.648, 0.324, 25.695], [10.294, 4.465, 20.719], [4.484, 2.586, 20.094], [2.527, 4.398, 21.464], [2.649, 7.01, 24.171], [9.644, 3.128, 25.637], [9.707, 2.04, 22.094], [6.092, 1.05, 17.93], [3.109, 9.129, 18.352], [1.127, 8.667, 21.376], [9.651, 8.381, 25.648], [7.793, 2.417, 21.588], [0.148, 4.918, 17.649], [9.714, 9.216, 21.597], [7.898, 5.896, 23.879], [9.647, 1.759, 24.166], [8.161, 3.042, 16.931], [9.649, 7.011, 24.172], [2.65, 5.569, 25.692], [6.231, 7.221, 21.995], [4.417, 1.288, 16.129], [6.577, 4.21, 21.753], [2.831, 1.883, 22.046], [2.649, 3.129, 25.63], [0.893, 3.168, 23.68], [9.649, 0.324, 25.699], [2.648, 1.757, 24.16], [7.897, 3.168, 23.677], [6.154, 4.538, 15.397], [9.648, 5.569, 25.692], [0.899, 5.893, 23.878], [2.997, 9.652, 21.485], [0.898, 8.419, 23.69], [4.318, 2.241, 18.112], [0.898, 9.675, 25.273], [6.148, 7.011, 24.17], [6.146, 3.126, 25.631], [2.539, 7.211, 15.402], [5.863, 6.516, 17.614], [4.847, 5.499, 20.339], [4.399, 5.893, 23.873], [2.648, 8.381, 25.644], [5.91, 10.363, 16.187], [8.018, 6.143, 16.274], [0.818, 0.755, 18.35], [2.356, 1.928, 17.449], [4.182, 5.9, 18.448], [3.574, 0.784, 13.561], [9.758, 4.894, 14.52], [9.783, 10.428, 14.8], [7.396, 0.988, 15.582], [7.935, 3.019, 19.735], [1.32, 9.79, 19.462], [0.433, 7.709, 15.055], [9.252, 2.566, 13.755], [2.822, 7.238, 17.34], [0.896, 2.028, 19.696], [3.147, 2.693, 12.767], [2.559, 0.832, 15.511], [10.083, 6.141, 16.044], [0.146, 2.051, 16.507], [6.985, 5.768, 20.696], [7.803, 0.501, 20.538], [9.169, 1.554, 15.329], [1.775, 10.06, 16.976], [7.88, 5.552, 18.792], [9.512, 7.414, 17.836], [2.942, 9.153, 14.65], [2.063, 2.613, 14.752], [7.883, 1.378, 18.704], [3.836, 0.392, 19.148], [7.276, 9.056, 16.723], [7.61, 7.548, 17.781], [7.076, 4.54, 17.039], [9.857, 8.691, 13.454], [9.501, 0.384, 18.08], [5.597, 3.916, 18.03], [5.644, 9.653, 21.41], [4.315, 3.649, 13.917], [7.258, 8.216, 19.508], [5.496, 9.751, 14.416]]}, "structure_after_r2SCAN": {"cell_angstrom": [10.5, 10.5, 31.0], "elements": "Si O O O O O Si Si Si O O Si O O O O Si O Si O O Si Si O O O Si O O Si O O Si Si O Si O Si O O Si Si Si O O O O O Si O O O O O O O O O Si O O O Si O Si O Si O O O Si O Hf Hf Hf O O O O O O O O O O O O Hf Hf Hf O O Hf Hf Hf O Hf Hf O Hf Hf O O O O O Hf O O O Hf Hf O Hf O O O Hf O Hf O O O O O O O O Hf O O O O O O Hf Hf Hf O Hf O O O O Ta O Ta O Zr O O O O O O O O O O Ta Zr Zr O Zr O Ta O O O O O Zr O O Ta Ta Zr O O O O O O", "tags": "111000101110100101011000000101000111100011001001010100101011011010010101222211222112211111121122212121211122111121112212211112222212212122211122111111111111111111111111111111111111111", "positions_angstrom": [[9.902, 6.568, 10.838], [9.113, 5.396, 9.936], [4.645, 10.242, 9.994], [1.648, 9.165, 5.679], [3.771, 7.743, 5.301], [7.476, 1.032, 5.942], [9.413, 3.941, 13.041], [8.667, 5.42, 8.355], [6.834, 5.267, 11.684], [1.64, 5.284, 15.392], [6.62, 1.418, 10.291], [5.131, 8.196, 6.088], [0.669, 9.719, 12.506], [7.151, 5.95, 8.236], [3.136, 3.356, 7.245], [7.084, 6.792, 11.158], [9.757, 3.975, 6.333], [8.044, 4.578, 12.498], [4.71, 3.02, 7.217], [6.396, 4.167, 10.558], [1.778, 4.122, 9.548], [0.182, 9.459, 6.295], [2.316, 7.725, 5.998], [6.136, 0.165, 7.964], [9.752, 8.157, 5.958], [8.655, 4.036, 7.522], [6.038, 0.501, 6.405], [2.22, 9.839, 10.504], [9.465, 2.635, 5.528], [1.284, 4.609, 11.015], [4.958, 1.707, 6.279], [1.26, 6.576, 5.578], [10.224, 6.617, 6.143], [3.661, 9.163, 10.626], [2.48, 4.285, 12.057], [5.667, 2.747, 10.268], [9.767, 6.795, 12.451], [5.891, 5.716, 7.247], [1.317, 1.88, 8.546], [0.708, 3.971, 7.05], [6.171, 0.026, 9.557], [5.064, 4.921, 14.144], [0.189, 0.71, 8.705], [9.818, 6.382, 7.714], [8.119, 8.933, 12.467], [0.458, 9.828, 7.871], [9.933, 0.17, 5.579], [4.48, 2.51, 11.372], [9.016, 1.282, 6.296], [-0.007, 3.97, 11.817], [6.062, 6.858, 6.072], [10.412, 0.46, 10.265], [9.345, 1.273, 7.916], [4.539, 5.926, 8.138], [3.659, 7.698, 9.954], [2.402, 7.455, 7.608], [9.27, 7.958, 10.263], [9.585, 5.311, 5.405], [1.122, 0.202, 11.314], [1.708, 1.607, 11.844], [4.741, 8.423, 7.659], [4.138, 8.833, 12.137], [7.829, 8.257, 11.018], [5.104, 2.772, 8.761], [4.118, 9.624, 13.507], [5.697, 9.625, 5.582], [1.774, 3.389, 8.115], [0.98, 6.182, 10.716], [5.662, 4.224, 6.647], [5.62, 5.426, 12.732], [3.788, 7.325, 8.415], [7.044, 9.268, 10.047], [4.379, 4.041, 25.012], [7.879, 9.294, 25.03], [6.128, 1.377, 23.915], [7.879, 0.262, 23.638], [2.591, 6.919, 21.882], [3.116, 4.014, 17.561], [6.13, 8.0, 25.399], [4.38, 2.788, 23.427], [7.882, 8.043, 23.445], [4.189, 6.145, 14.74], [5.89, 1.458, 21.846], [6.126, 5.189, 25.444], [6.125, -0.057, 25.451], [4.595, 9.038, 16.898], [0.9, 6.923, 19.858], [10.02, 5.677, 19.335], [4.276, 0.386, 20.904], [4.394, 3.535, 21.418], [4.021, 7.492, 19.305], [4.379, 0.261, 23.63], [7.74, 8.669, 21.175], [0.991, 2.778, 21.254], [4.378, 9.296, 25.027], [0.878, 0.262, 23.631], [0.878, 4.043, 25.017], [4.337, 7.698, 21.295], [4.381, 8.041, 23.443], [1.505, 3.537, 16.406], [7.877, 4.041, 25.015], [8.738, 6.354, 20.905], [2.629, -0.054, 25.448], [10.349, 4.142, 20.462], [4.473, 2.322, 19.872], [2.545, 4.055, 21.322], [2.63, 6.631, 23.924], [9.625, 2.749, 25.39], [9.692, 1.71, 21.85], [6.036, 0.84, 17.774], [3.084, 8.876, 18.191], [1.114, 8.359, 21.145], [9.632, 8.002, 25.4], [7.785, 2.104, 21.35], [0.157, 4.705, 17.461], [9.686, 8.89, 21.365], [7.879, 5.517, 23.632], [9.628, 1.38, 23.919], [8.159, 2.836, 16.686], [9.63, 6.632, 23.925], [2.63, 5.19, 25.445], [6.226, 6.893, 21.773], [4.367, 1.04, 15.965], [6.578, 3.916, 21.53], [2.789, 1.492, 21.804], [2.63, 2.75, 25.383], [0.874, 2.789, 23.433], [9.63, -0.055, 25.452], [2.629, 1.378, 23.913], [7.878, 2.79, 23.43], [6.23, 4.425, 15.165], [9.628, 5.19, 25.445], [0.88, 5.514, 23.631], [3.001, 9.306, 21.18], [0.879, 8.04, 23.443], [4.267, 2.041, 17.897], [0.879, 9.296, 25.026], [6.129, 6.632, 23.923], [6.128, 2.748, 25.384], [2.545, 7.073, 15.239], [5.901, 6.272, 17.405], [4.833, 5.219, 20.117], [4.38, 5.514, 23.626], [2.629, 8.002, 25.397], [5.876, 10.158, 16.073], [8.052, 5.985, 16.072], [0.801, 0.499, 18.133], [2.311, 1.71, 17.229], [4.194, 5.66, 18.213], [3.608, 0.675, 13.425], [9.814, 4.599, 14.462], [9.782, 10.312, 14.722], [7.381, 0.772, 15.463], [7.945, 2.749, 19.513], [1.262, 9.514, 19.245], [0.45, 7.569, 14.937], [9.136, 2.372, 13.531], [2.792, 7.009, 17.17], [0.908, 1.753, 19.483], [3.139, 2.62, 12.709], [2.494, 0.625, 15.322], [10.122, 5.975, 15.894], [0.115, 1.89, 16.332], [6.995, 5.469, 20.457], [7.774, 0.218, 20.297], [9.107, 1.452, 15.172], [1.784, 9.823, 16.782], [7.916, 5.275, 18.56], [9.533, 7.196, 17.678], [2.948, 9.04, 14.501], [2.008, 2.433, 14.565], [7.868, 1.121, 18.473], [3.769, 0.163, 18.917], [7.276, 8.894, 16.65], [7.632, 7.322, 17.586], [7.089, 4.354, 16.83], [9.853, 8.635, 13.411], [9.487, 0.152, 17.846], [5.594, 3.692, 17.772], [5.629, 9.342, 21.196], [4.215, 3.564, 13.97], [7.264, 7.86, 19.364], [5.523, 9.578, 14.287]]}, "run_times": ["melt and quench of 2 cells with the learned potential PET-MAD, 64 runs (183 atoms): 2,191 to 5,471 s each on 4 vCPUs (AMD EPYC, Intel Xeon).", "r²SCAN relaxation, 128 runs (183 atoms): 156 to 1,100 s each on 16 vCPUs (AMD EPYC, Intel Xeon).", "HSE06 single point, 4 runs (183 atoms): 549 to 808 s each on 16 vCPUs (AMD EPYC)."]}